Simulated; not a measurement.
{"formula": "CaPd6Ga4", "space_group": "P-6m2", "property": "Bader charges", "method": {"name": "r²SCAN, with Bader's analysis of the density", "program": "our DFT code", "known_error": "In our tests on over 100 crystals, our DFT code's and VASP's mean charges of an element differed by 0.01 e in the median, and by about 0.3 e at most, in perchlorates, where our DFT code's match a calculation with all the electrons."}, "notes": ["Sites are numbered by element in the order of the structure's list, and are given only where an element's atoms differ by 0.05 e or more.", "A Bader charge is not an oxidation state: in a salt it's usually smaller, and in an alloy it also counts how the atoms share the space.", "Our own script averages the atoms' charges, and gives any maximum of the density on a bond between two like atoms of a non-metal or metalloid to those atoms.", "Electrons between the atoms, as in an electride, count as an atom's unless the density has a maximum there."], "values": {"mean_charges_e": {"Ca": 1.45, "Pd": -0.52, "Ga": 0.42}, "charges_of_unlike_sites_e": {"Pd1": -0.49, "Pd2": -0.56, "Ga1": 0.62, "Ga2": 0.36}, "mean_basin_volumes_Å3": {"Ca": 13.6, "Pd": 18.6, "Ga": 13.5}}, "structure": {"cell": {"a": 7.295, "c": 3.893}, "sites": [["Ca", "1a", 0, 0, 0], ["Pd", "3j", 0.5329, 0.4671, 0], ["Pd", "3k", 0.199, 0.801, 0.5], ["Ga", "1c", "1/3", "2/3", 0], ["Ga", "3k", 0.7999, 0.2001, 0.5]], "relaxed_in": "r²SCAN", "starting_structure": "a calculated one from the Alexandria database"}, "ground_state": {"method": "r²SCAN", "program": "our DFT code", "energy_above_hull_meV_per_atom": 0, "magnetic_order": "none"}, "run_times": {"this_property": ["Our DFT code, r²SCAN single point with Bader charges (11 atoms, 637 k-points): 48 s on 4 vCPUs (AMD EPYC)."]}}